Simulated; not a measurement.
{"formula": "HoCoGa", "space_group": "Pnma", "property": "surface energy and work function", "of": {"face": "(0 0 1)", "termination": "Ho, with Ga at 1.35 Å beneath it as cut"}, "method": {"name": "r²SCAN on a slab", "program": "our DFT code", "known_error": "In our r²SCAN tests on four faces of Fe and Ni, work functions were 0.25 to 1.0 eV too low, and Fe's mean surface energy matched measurement; other magnets' are untested."}, "notes": ["The slab was started in the crystal's magnetic order, and no other was tried at the face.", "The surface stress is rough: in our test on one face of a metal, it went from 0.8 to 1.9 N/m with the mesh and the thickness.", "The moments are sizes, for each element's outermost atoms, however deep those lie. Each is within a sphere whose radius is about 0.4 of its atom's shortest bond, so a change in that bond at the face changes the value by that alone.", "The cut isn't flat, but goes round some atoms.", "The cut breaks 19.1 Ho–Ga (3.05 to 3.10 Å), 19.1 Ho–Ho (3.45 to 3.65 Å), 6.4 Co–Ga (2.45 Å) and 6.4 Ho–Co (2.93 Å) bonds per nm², for the two new faces together.", "The slab is bare and stoichiometric. A learned potential (PET-OMat) chose its cut and starting positions, from which r²SCAN relaxed it. A reconstruction may have been missed, and no other thickness was tried.", "The remaining notes are on the crystal's structure and ground state.", "Ho is calculated as trivalent, with its 4f electrons held in the core, so their moment and levels are left out. Its PAW file is pslibrary's, regenerated with an added f projector that was set by agreement with VASP.", "r²SCAN puts the magnetic metals Cr, Fe and Co too low in energy beside many of their compounds, so one that has been made can seem unstable, most of all where that element is among its competing phases.", "r²SCAN can give a metal moments that are too large, or that the real one lacks, and can choose the wrong order."], "caution": "The crystal's structure or ground state is in some doubt; see the notes after the results.", "values": {"surface_energy_J_per_m2": 1.73, "work_function_eV": 2.49, "tensile_surface_stress_averaged_over_directions_N_per_m": 1.7, "outer_atoms_move_out_from_slab_middle_A": {"Ho": -0.32}, "moment_within_spheres_of_topmost_atoms_μB": {"Co": 0.43}, "their_moment_within_spheres_in_the_crystal_μB": {"Co": 1.4}}, "structure": {"cell": {"a": 7.143, "b": 4.395, "c": 6.767}, "sites": [["Ho", "4c", 0.0219, 0.25, 0.195], ["Co", "4c", 0.3461, 0.25, 0.9304], ["Ga", "4c", 0.1945, 0.25, 0.6055]], "relaxed_in": "r²SCAN", "starting_structure": "a calculated one from the Materials Project", "slab": {"atoms": 24, "thickness_A": 13.5, "surface_cell": {"a": 4.39, "b": 7.14, "gamma": 90.0}}}, "ground_state": {"method": "r²SCAN", "program": "our DFT code", "energy_above_hull_meV_per_atom": 19, "magnetic_order_without_4f_moments": "antiferromagnetic"}, "notes_on_the_results": {"notes": ["The remaining notes are on the crystal's structure and ground state.", "Learned potentials relaxed some other structures of this formula and put them higher, and DFT didn't calculate them, so one may still be lower."]}, "run_times": {"this_property": ["The learned potential PET-OMat, first guess at the structure, which DFT may not use (12 atoms): 13 s on 4 vCPUs (AMD EPYC).", "The learned potential PET-OMat, screening and relaxations of candidate slabs, 3 runs (at most 96 atoms): from 44 s (1 face) to 5.3 min (15 faces) on 16 vCPUs (AMD EPYC), summing to 6.9 min.", "Our DFT code, r²SCAN relaxation in a fixed cell, 3 runs (spin-polarised, cell with vacuum): from 72 s (24 atoms, 54 k-points, 5 steps) to 2.6 min (24 atoms, 54 k-points, 6 steps) on 16 vCPUs (AMD EPYC), summing to 5.8 min.", "Our DFT code, r²SCAN single point, 6 runs (spin-polarised): from 75 s (12 atoms, 1,040 k-points) to 3.6 min (36 atoms, 78 k-points, cell with vacuum) on 16 vCPUs (AMD EPYC), summing to 13 min.", "Together these used 6.9 vCPU-hours.", "These runs were for 3 cuts of its faces together."]}}